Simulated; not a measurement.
{"formula": "AgPtF6", "space_group": "P-1", "property": "effective masses", "method": {"name": "r²SCAN without spin–orbit coupling or phonons, as the bare bands' conductivity masses, averaged over each edge's carriers at 300 K", "program": "The DFT code and BoltzTraP2 26.3.1"}, "notes": ["A carrier's mass is the harmonic mean over directions.", "The distance to the next band is the least at one k-point, among the states within 0.1 eV of the edge.", "A density-of-states mass is that of one band with both spins which would hold as many carriers.", "Spin–orbit coupling on its heavy atoms can change the masses markedly.", "The moments are held in their order, which a real crystal may have lost at 300 K. Another order, even of nearly the same energy, can halve or double a heavy mass.", "Coordinates of k are in the reciprocal axes of the conventional cell.", "The remaining notes are on the crystal's structure and ground state.", "The ground state's two gaps alone don't show whether spin–orbit coupling has inverted the bands.", "r²SCAN can choose the wrong magnetic order, or give one to a crystal that really has none."], "caution": "Some of these results are doubtful; see the notes after them.", "values": {"electron_mass_mₑ": 13, "electron_masses_by_direction_mₑ": {"at 34° from b": 10, "at 32° from the normal to the ab plane": 12, "at 16° from the normal to the bc plane": 23}, "electron_density_of_states_mass_mₑ": 12, "effective_density_of_conduction_states_at_300_K_per_cm3": 1.1e+21, "conduction_bottom_at": "zone-boundary point k = (0, 0.5, 0)", "distance_to_the_next_conduction_band_of_its_spin_eV": 0.01, "distance_to_the_conduction_bottom_of_the_other_spin_eV": 2.33, "hole_mass_mₑ": 3.2, "hole_masses_by_direction_mₑ": {"at 25° from the normal to the ab plane": 2.3, "at 31° from the normal to the bc plane": 3.6, "at 30° from a": 4.2}, "hole_density_of_states_mass_mₑ": 3.1, "effective_density_of_valence_states_at_300_K_per_cm3": 1.4e+20, "valence_top_at": "near k = (0.18, 0.15, 0.57)", "distance_to_the_next_valence_band_of_its_spin_eV": 0.0, "distance_to_the_valence_top_of_the_other_spin_eV": 0.14}, "structure": {"cell": {"a": 5.01, "b": 5.062, "c": 10.192, "alpha": 77.09, "beta": 77.51, "gamma": 60.75}, "sites": [["Ag", "1a", 0, 0, 0], ["Ag", "1h", 0.5, 0.5, 0.5], ["Pt", "2i", 0.2017, 0.2872, 0.2497], ["F", "2i", 0.0791, 0.6649, 0.8676], ["F", "2i", 0.1353, 0.4329, 0.634], ["F", "2i", 0.1519, 0.9534, 0.3623], ["F", "2i", 0.2661, 0.6234, 0.1366], ["F", "2i", 0.4665, 0.9829, 0.8657], ["F", "2i", 0.4905, 0.228, 0.3666]], "relaxed_in": "r²SCAN", "starting_structure": "a calculated one from the Materials Cloud three-dimensional crystals database, as copied in the data set Massive Atomic Diversity"}, "ground_state": {"method": "r²SCAN", "program": "dft", "energy_above_hull_meV_per_atom": 0, "magnetic_order": "ferromagnetic"}, "notes_on_the_results": {"notes": ["HSE06 puts the conduction bottom at zone-boundary point k = (0.5, 0, 0), so the electrons' masses may differ from these.", "The gap of these bands, 0.33 eV, is well under HSE06's, 1.73, so their edges may be other states than the real ones, or have other shapes.", "The remaining notes are on the crystal's structure and ground state.", "Without a U, the gap in r²SCAN of a compound with moments on an open d shell can be several times too narrow."], "on_the_method": {"known_error": "We have no test on magnets or on bands as narrow as its electrons' and holes', whose masses depend strongly on the functional, and whose real carriers often hop as small polarons."}}, "run_times": {"this_property": ["r²SCAN single point with band energies, 6 runs (16 atoms, 192 k-points, spin-polarised): from 37 s (bands at 1 k-point) to 4.0 min (bands at 273 k-points) on 16 vCPUs, summing to 9.5 min.", "BoltzTraP2, band interpolation and Boltzmann transport (16 atoms, 11 bands, 653 irreducible k-points): 11 s on 4 vCPUs (AMD EPYC).", "Together these used 2.5 vCPU-hours."]}}